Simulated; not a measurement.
{"formula": "BeZnGe2As4", "space_group": "I-42m", "property": "point defect", "of": {"defect": "Li on Be's site"}, "method": {"name": "r²SCAN supercell at one k-point, searched from several starting structures in PBEsol, corrected for its size, and set against HSE06's band edges", "program": "VASP 6.6.1, with our DFT code for the band edges and the permittivity, and pydefect 0.10.1 for the correction", "known_error": "Twenty-four acceptors' levels were 0.26 eV from measured ones on average, and mostly too deep; formation energies were 0.5 eV off for Schottky and Frenkel pairs, nearly all in halides, and a like calculation of neutral oxygen vacancies was 0.8 eV off; those tests had no host whose gap r²SCAN closes."}, "notes": ["Charges from +1 to −1 were calculated, in a supercell of 48 atoms whose images lie 10.3 Å apart. There, at one mean-value k-point, away from Γ, VASP relaxed eight defect structures with PBEsol, and then, with r²SCAN, the best at each charge that the defect held. A relaxation stops, often at its first step in the second functional, once it is predicted to gain under 4 meV more in the first or 8 meV in the second, and that gain is counted. One that runs out of steps may have up to 50 meV left. The size correction (after Kumagai and Oba) uses a static permittivity of 12.9 to 13.2 by axis, from our DFT code's perturbation theory with r²SCAN. That functional gives this crystal a direct gap of only 0.35 eV, so the permittivity is a rough one, from a coarse k-mesh that avoids the points of high symmetry.", "Only the nearest neighbours are listed, so longer bonds may be left out."], "caution": "The crystal's structure or ground state is in some doubt; see the notes after the results.", "structure": {"cell": {"a": 5.536, "c": 10.987}, "sites": [["Be", "2a", 0, 0, 0], ["Zn", "2b", 0, 0, 0.5], ["Ge", "4d", 0, 0.5, 0.25], ["As", "8i", 0.2367, 0.2367, 0.1157]], "relaxed_in": "r²SCAN", "starting_structure": "a calculated one from the Alexandria database"}, "values": {"host_band_gap_eV": 0.46, "stable_charges": [0, -1], "transition_levels": [{"charges": "0/-1", "above_valence_band_eV": 0.02, "below_conduction_band_eV": 0.44, "kind": "shallow acceptor"}], "formation_energy_with_fermi_level_at_valence_band_top_eV": {"0": 1.19, "-1": 1.22}, "formation_energy_with_fermi_level_in_mid_gap_eV": 0.99, "growth_for_these_energies": {"favours_the_defect": "most", "chemical_potentials_from_elements_at_0_K_eV": {"Li": -1.11, "Be": -0.79}, "in_equilibrium_with": ["the phases into which the crystal would decompose, in its place", "solid BeGeAs₂ from the Materials Project", "solid GeAs₂ from the Materials Project", "solid GeAs from the Materials Project", "solid Li₅GeAs₃ from our own calculations"]}}, "ground_state": {"method": "r²SCAN", "program": "our DFT code", "energy_above_hull_meV_per_atom": 15, "magnetic_order": "none"}, "notes_on_the_results": {"notes": ["Aligned by the mean electrostatic potential, HSE06's valence-band top lies 0.20 eV below r²SCAN's, and its conduction-band bottom 0.17 eV above r²SCAN's, whose gap is 0.09 eV with the supercell's settings. Unless it is said below, a deep level stays put while those edges move, so its depth changes by that edge's shift.", "The level (0/−1) is shallow: no deeper state of its hole was found by a search that began in PBEsol, and a hydrogen-like model with a calculated band mass of 0.3 free-electron masses binds it by roughly 0.024 eV.", "At a charge of −1, it has 4 As at 2.35 Å, where Be had 4 As at 2.25 Å.", "These energies put the crystal 15 meV per atom above its competing phases of other formulas, which is within the functional's error, so it is taken as level with them, which narrows the chemical potentials' range or fixes them.", "The remaining notes are on the crystal's structure and ground state.", "In r²SCAN, a gap as narrow as this crystal's is often half the real one, or less."]}, "run_times": {"this_property": ["Our DFT code, r²SCAN single point, 2 runs (8 atoms): 6 s (75 k-points) and 9 s (245 k-points) on 4 vCPUs (AMD EPYC).", "Our DFT code, r²SCAN single point with band energies, 4 runs (8 atoms, 147 k-points): from 8 s (bands at 7 k-points) to 17 s (bands at 90 k-points) on 4 vCPUs (AMD EPYC), summing to 41 s.", "Our DFT code, HSE06 single point with band energies, 2 runs (8 atoms, 5×5×5 k-mesh, bands at 3 k-points): 78 to 80 s each on 16 vCPUs (AMD EPYC).", "Our DFT code, r²SCAN DFPT permittivity and Born charges with their ground state (8 atoms, 75 k-points): 11 min on 4 vCPUs (AMD EPYC).", "Our DFT code, r²SCAN DFPT Γ-point phonons with their ground state (8 atoms, 75 k-points): 7.8 min on 16 vCPUs (AMD EPYC).", "pydefect, finite-size charge corrections, 7 runs: 3 to 4 s each on 4 vCPUs (AMD EPYC), summing to 22 s.", "Its runs, timed or not, include those on the perfect crystal, and any on an element, but not those behind its hull of competing phases."]}}